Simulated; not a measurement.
{"formula": "Sr6MnO8", "space_group": "Fm-3m", "property": "infrared spectrum", "method": {"name": "r²SCAN+U (U = 1.7 eV on Mn), from the harmonic vibrations at Γ and the Born charges, with those charges from Berry phases, and with the electronic permittivity in HSE06", "program": "dft", "known_error": "In our tests of r²SCAN on 200 measured infrared and Raman lines of 41 crystals, half of the frequencies were within 1.6% and nine in ten within 7%, soft ones worst, but no intensity was compared with a measurement; none of those tests was on a magnet."}, "notes": ["In our tests HSE06's electronic permittivity was 5% below the measured one in MnO, and 7 to 25% below PBEsol+U's in four oxides.", "By symmetry, the optical modes are A1g + Eg + 2T2g, seen in Raman spectra alone; 6T1u, seen in infrared spectra alone; and A2u + Eu + T1g + 3T2u, seen in neither.", "Only a few kinds of bond are examined in naming a mode's motion, so it may also stretch others.", "The magnetic order has less symmetry than the atoms, and the modes are averaged over its domains, so any splitting that it causes is left out.", "The lines are at their harmonic, transverse frequencies. Stability away from Γ wasn't calculated. Intensities are areas, averaged over directions and for a mole of the formula as it's written. A relative one has the largest as 100, and is null where symmetry forbids the line. Only the main shares of the kinetic energy are given.", "The remaining notes are on the crystal's structure and ground state.", "In our tests on oxides, the gap in r²SCAN with a U missed measured ones by 0.5 eV on average, and was about as often too wide as too narrow.", "r²SCAN+U can choose the wrong magnetic order, or give one to a crystal that really has none."], "caution": "Some of these results are doubtful; see the notes after them.", "values": {"infrared_active_lines": 6, "strongest_line_cm-1": 321, "its_intensity_km_per_mol": 3103, "total_intensity_km_per_mol": 9514, "highest_polar_longitudinal_frequency_cm-1": 525, "lines": [{"frequency_cm-1": 76, "symmetry": "T2u", "relative_intensity": null, "raman_active": false, "kinetic_energy": "Sr 99%"}, {"frequency_cm-1": 111, "symmetry": "T2u", "relative_intensity": null, "raman_active": false, "kinetic_energy": "Sr 97%"}, {"frequency_cm-1": 138, "symmetry": "Eu", "relative_intensity": null, "raman_active": false, "kinetic_energy": "Sr 100%"}, {"frequency_cm-1": 156, "symmetry": "T1u", "relative_intensity": 0, "raman_active": false, "kinetic_energy": "Sr 72%, Mn 22%"}, {"frequency_cm-1": 168, "symmetry": "T1u", "relative_intensity": 42, "raman_active": false, "kinetic_energy": "Sr 70%, O 27%"}, {"frequency_cm-1": 210, "symmetry": "T1u", "relative_intensity": 90, "raman_active": false, "kinetic_energy": "Sr 63%, O 30%"}, {"frequency_cm-1": 258, "symmetry": "A2u", "relative_intensity": null, "raman_active": false, "kinetic_energy": "Sr 100%"}, {"frequency_cm-1": 300, "symmetry": "T1g", "relative_intensity": null, "raman_active": false, "kinetic_energy": "O 100%", "motion": "turns MnO₆ groups"}, {"frequency_cm-1": 301, "symmetry": "T1u", "relative_intensity": 37, "raman_active": false, "kinetic_energy": "O 88%"}, {"frequency_cm-1": 319, "symmetry": "Eg", "relative_intensity": null, "raman_active": true, "kinetic_energy": "O 100%", "motion": "stretches Mn–O antisymmetrically"}, {"frequency_cm-1": 320, "symmetry": "T2u", "relative_intensity": null, "raman_active": false, "kinetic_energy": "O 96%", "motion": "bends MnO₆ groups"}, {"frequency_cm-1": 321, "symmetry": "T1u", "relative_intensity": 100, "raman_active": false, "kinetic_energy": "O 62%, Mn 29%", "motion": "stretches Mn–O antisymmetrically"}, {"frequency_cm-1": 354, "symmetry": "T2g", "relative_intensity": null, "raman_active": true, "kinetic_energy": "O 100%"}, {"frequency_cm-1": 412, "symmetry": "T1u", "relative_intensity": 38, "raman_active": false, "kinetic_energy": "O 69%, Mn 29%", "motion": "bends MnO₆ groups"}, {"frequency_cm-1": 476, "symmetry": "T2g", "relative_intensity": null, "raman_active": true, "kinetic_energy": "O 100%", "motion": "bends MnO₆ groups"}, {"frequency_cm-1": 477, "symmetry": "A1g", "relative_intensity": null, "raman_active": true, "kinetic_energy": "O 100%", "motion": "stretches Mn–O symmetrically"}]}, "structure": {"cell": {"a": 9.996}, "sites": [["Sr", "24d", 0, 0.25, 0.25], ["Mn", "4a", 0, 0, 0], ["O", "8c", 0.25, 0.25, 0.25], ["O", "24e", 0.201, 0, 0]], "relaxed_in": "r²SCAN+U (U = 1.7 eV on Mn)", "starting_structure": "a guess, made by putting other elements into another crystal's structure, and relaxing or resizing it with learned potentials"}, "ground_state": {"method": "r²SCAN+U", "program": "dft", "energy_above_hull_meV_per_atom": 98, "magnetic_order": "antiferromagnetic"}, "notes_on_the_results": {"notes": ["The second strongest line, at 210 cm⁻¹, is 90% as strong as the strongest, so a small error could make them change places.", "The Born charges, as means over directions and each element's atoms, are 2.45 for Sr, 3.22 for Mn and −2.24 for O. A line's dipole needn't follow from the mean Born charges, since their principal values run from 1.36 to 3.46 for Sr and from −2.87 to −1.85 for O. A flat surface's strongest phonon polariton, at which the permittivity is −1, lies at 490 cm⁻¹.", "The remaining notes are on the crystal's structure and ground state.", "The spins lie 7.1 Å or more apart and hardly couple, so they would be paramagnetic at all but the lowest temperatures."]}, "run_times": {"this_property": ["r²SCAN+U finite-difference Γ-point phonons with their ground state (30 atoms, 36 k-points, spin-polarised): 3.4 min on 16 vCPUs (Intel Xeon).", "r²SCAN+U single point with Berry-phase polarisation, 15 runs (30 atoms, 48 k-points, spin-polarised): 13 to 74 s each on 16 vCPUs (Intel Xeon), summing to 10 min.", "HSE06 single point (30 atoms, 8 k-points, spin-polarised): 37 s on 16 vCPUs (Intel Xeon).", "HSE06 DFPT permittivity and Born charges with their ground state (30 atoms, 8 k-points, spin-polarised): 12 min on 32 vCPUs (Intel Xeon).", "Together these used 10 vCPU-hours."]}}